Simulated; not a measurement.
{"formula": "SrCaCu", "space_group": "C2/m", "property": "orbital make-up of the electronic states", "method": {"name": "r²SCAN, with Löwdin's projections of the states", "program": "our DFT code", "known_error": "In our tests on 61 crystals, our DFT code and VASP agreed within 0.05 eV on a centre and 1 point on a share nine times in ten, but another choice of orbitals often changes a share by 10 to 60% of itself, and typically moves a centre by 0.1 eV, or by 0.3 for an early metal's d and 0.7 for a metal's p."}, "notes": ["Our DFT code projects the states on free atoms' orbitals, made orthogonal by Löwdin's method, and our own script averages over energy, so counts and shares are approximate.", "A shell's centre is the mean energy of the middle 80% of its filled states, over all its element's atoms, and its marks are the means around their 10% and 90% points. Its count includes its share of the bonds, so a formally empty shell has one too.", "Energies are from the Fermi level, and states are counted down to −12 eV. A shell may have gaps between its marks, so its centre is a mean and needn't be a level. Weight in a distant band can pull a mark far out, and the centre too.", "Densities of states are of both spins, and are converged to about 5%, except beside narrow peaks and in dips. Those at the Fermi level are averaged over about 0.1 eV, so beside a steep edge they take in its tail.", "The rest of the states lies in shells that aren't named, such as most elements' outer s, or in no orbital, as between the atoms. Most metals' empty p shells aren't projected on, so their neighbours' counts and shares take in part of that weight.", "The empty d shells of Sr and Ca are projected on for the shares, and not for the counts.", "The d shells of Sr and Ca are wide enough to take in part of the neighbours' states, so their weight at the Fermi level can be too high."], "structure": {"cell": {"a": 13.637, "b": 4.191, "c": 8.947, "beta": 128.26}, "sites": [["Sr", "4i", 0.0735, 0, 0.3604], ["Ca", "4i", 0.3112, 0, 0.9058], ["Cu", "4i", 0.3938, 0, 0.3387]], "relaxed_in": "r²SCAN", "starting_structure": "a calculated one from the Alexandria database"}, "values": {"filled_shells": {"Cu 3d": {"electrons_per_atom": 9.9, "centre_eV": -2.95, "lower_mark_eV": -3.3, "upper_mark_eV": -2.6}}, "states_at_the_fermi_level_per_eV_per_atom": 0.73, "mean_states_per_eV_per_atom_in_ranges_from_the_fermi_level": {"−1.5 to 0 eV": 0.5, "−0.3 to 0 eV": 0.61, "0 to 0.3 eV": 0.81, "0 to 1.5 eV": 1.09}, "shares_at_the_fermi_level_percent": {"Sr 4d": 35, "Ca 3d": 25, "Cu 3d": 2, "the rest": 38}, "states_at_the_fermi_level_per_eV_per_atom_of_its_element": {"Sr 4d": 0.76, "Ca 3d": 0.56, "Cu 3d": 0.048}}, "ground_state": {"method": "r²SCAN", "program": "our DFT code", "energy_above_hull_meV_per_atom": 56, "magnetic_order": "none"}, "notes_on_the_results": {"notes": ["Within 1.5 eV of the Fermi level the density of states, per eV and atom and averaged over about 0.1 eV, is highest (1.50) at +0.65 eV. Within 1.5 eV of the Fermi level it is lowest (0.36) at −1.15 eV.", "The remaining notes are on the crystal's structure and ground state.", "Another structure of this formula, one from Alexandria in space group Cmcm, lies 39 meV per atom below the crystal."]}, "run_times": {"this_property": ["Our DFT code, r²SCAN single point with density of states, 2 runs (6 atoms, 9×9×9 k-mesh, 17×17×17 k-mesh for the density of states): 1.7 to 1.8 min each on 16 vCPUs (Intel Xeon).", "Of these, the runs added for the analysis of the shells (methods run: r²SCAN) used 29 vCPU-minutes.", "Of these, the runs added for the analysis of the Fermi level (methods run: r²SCAN) used 27 vCPU-minutes.", "A calculation may also rest on runs that weren't added for it."]}}